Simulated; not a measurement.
{"formula": "Ba4SiAs4", "space_group": "P-43n", "property": "relaxed structure and formation energy", "method": {"name": "r²SCAN+rVV10", "program": "dft"}, "notes": ["A learned potential took the relaxation's first steps, and DFT finished it. No distortion of lower symmetry was looked for, except any that an order of spins or orbitals brings, so the crystal may be unstable against one.", "The hull is built from a list of measured and predicted phases of these elements, in the same method. Most of those were relaxed by a learned potential and then loosely by DFT, which in a few left the potential's cell as it was.", "A label such as Ba1 counts that element's sites, in the structure's order.", "The formation energy is relative to bcc Ba, diamond Si and grey As.", "Our list of phases has no other structure of this formula, so none was compared.", "The gap in r²SCAN+rVV10 is typically 20 to 30% too narrow, by our tests."], "structure": {"cell": {"a": 13.325}, "sites": [["Ba", "8e", 0.145, 0.145, 0.145], ["Ba", "24i", 0.0949, 0.3551, 0.8678], ["Si", "2a", 0, 0, 0], ["Si", "6c", 0.25, 0.5, 0], ["As", "8e", 0.3961, 0.3961, 0.3961], ["As", "24i", 0.1029, 0.3483, 0.6115]], "relaxed_in": "r²SCAN+rVV10", "before_relaxation": {"source": "a measured one from the Crystallography Open Database", "space_group": "P-43n", "cell": {"a": 13.307}, "sites": [["Ba", "8e", 0.1446, 0.1446, 0.1446], ["Ba", "24i", 0.0948, 0.3549, 0.8682], ["Si", "2a", 0, 0, 0], ["Si", "6c", 0.25, 0.5, 0], ["As", "8e", 0.3962, 0.3962, 0.3962], ["As", "24i", 0.1029, 0.3479, 0.612]]}}, "values": {"formation_energy_eV_per_atom": -1.24, "energy_above_hull_meV_per_atom": 0, "cohesive_energy_eV_per_atom": 4.12, "band_gap_eV": 1.24, "gap_is_direct": true, "least_direct_gap_eV": 1.24, "density_g_per_cm3": 4.92, "volume_Å3_per_atom": 32.86, "magnetic_order": "none", "dimensions_of_bonding": 3, "is_polar": false, "nearest_neighbours_Å": {"Si–As": 2.4, "Ba–Si": 3.33}, "neighbours": {"Ba1": "1 Si at 3.35 Å and 6 As (3 at 3.39 and 3 at 3.40 Å) [BaAs₆ octahedron, angles 70 to 99°]", "Ba2": "1 Si at 3.33 Å and 6 As at 3.35 to 3.43 Å [BaAs₆ octahedron, angles 69 to 101°]", "Si1": "4 As at 2.40 Å and 4 Ba at 3.35 Å [SiAs₄ tetrahedron]", "Si2": "4 As at 2.41 Å and 4 Ba at 3.33 Å [SiAs₄ tetrahedron, angles 107 to 114°]", "As1": "1 Si at 2.40 Å and 6 Ba (3 at 3.37 and 3 at 3.40 Å)", "As2": "1 Si at 2.41 Å and 6 Ba at 3.35 to 3.43 Å"}, "lowest_mixture_of_other_formulas": [{"formula": "Ba2SiAs2", "space_group": "P2_1/c", "share_of_atoms": 0.556, "formation_energy_eV_per_atom": -1.132, "structure_is_by_analogy": true}, {"formula": "Ba5As4", "space_group": "Cmce", "share_of_atoms": 0.25, "formation_energy_eV_per_atom": -1.375, "structure_is_by_analogy": true}, {"formula": "Ba3As4", "space_group": "Fdd2", "share_of_atoms": 0.194, "formation_energy_eV_per_atom": -1.213, "structure_is_by_analogy": true}], "energy_above_that_mixture_meV_per_atom": -31}, "measured": ["Measured at an unlisted temperature: a = 13.307 Å (Eisenmann et al., Zeitschrift für anorganische und allgemeine Chemie 475, 74, 1981; COD 1536002). The relaxed volume is 0.4% larger. In the measured cell, the relaxed fractional coordinates put every atom within 0.01 Å of its measured place.", "Measured: volume 32.73 Å³/atom (diffraction)."], "notes_on_the_results": {"notes": ["Through its 6 As, each Ba shares a face with 1 Si, edges with 12 Ba, and corners with 6 Ba (Ba–As–Ba 160 to 164°) and 3 Si. Through its 4 As, each Si shares faces with 4 Ba, and corners with 12 Ba.", "The relaxed crystal is itself among the listed phases, one from the Materials Project, and the Materials Project or the COD lists a sample in its space group.", "No moments survive from a start with parallel spins.", "The band gap is direct, at Γ."], "on_the_method": {"known_error": "On compounds with a large volume per atom in our tests, it missed measured formation enthalpies by 0.06 eV per atom and volumes by 1.7% on average. Its competing phases and elements may have used any of our builds. Put on one zero, their energies agreed within 0.13 meV per atom in nine of ten, but about one magnetic run in fifty ended in another state."}}, "run_times": {"relaxation_and_ground_state": ["The learned potential PET-MAD, first guess at the structure, which DFT may not use (72 atoms): 14 s on 4 vCPUs (Intel Xeon).", "r²SCAN+rVV10 single point (72 atoms, 4 k-points, spin-polarised): 4 s on one H100 GPU.", "r²SCAN+rVV10 single point (72 atoms, 3×3×3 k-mesh): 41 s on 16 vCPUs (Intel Xeon).", "r²SCAN+rVV10 relaxation (72 atoms, 4 k-points, 4 steps): 70 s on 4 vCPUs (Intel Xeon 6975P-C).", "r²SCAN+rVV10 single point with band energies, 2 runs (72 atoms, 4 k-points): 4 s (bands at 7 k-points) and 5 s (bands at 9 k-points) on one H100 GPU.", "r²SCAN+rVV10 single point with band energies (72 atoms, 4 k-points, bands at 11 k-points): 52 s on 16 vCPUs (AMD EPYC).", "Together these used 30 vCPU-minutes and 13 s of an H100."]}}